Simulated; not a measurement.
{"formula": "Tl2Rh2SnS6", "space_group": "P-31m", "property": "spin–orbit splittings at the band edges", "method": {"name": "r²SCAN with spin–orbit coupling", "program": "dft", "known_error": "In our tests on 11 semiconductors with no atom heavier than tellurium, r²SCAN's split-off energies were typically 5% under the measured ones (in Carrier and Wei, arXiv:cond-mat/0403409), while its gaps are usually too narrow, and its spin splittings have had only one test against measurement (Sakano et al., arXiv:1205.3005)."}, "notes": ["The bands, and so the gap, were made self-consistent with spin–orbit coupling, with no atom moved.", "The crystal has an inversion, which with time reversal keeps every level twofold, so no band's spins are split.", "Coordinates of k are in the reciprocal axes of the conventional cell."], "caution": "The crystal's structure or ground state is in some doubt; see the notes after the results.", "structure": {"cell": {"a": 6.298, "c": 7.497}, "sites": [["Tl", "2c", "1/3", "2/3", 0], ["Rh", "2d", "1/3", "2/3", 0.5], ["Sn", "1b", 0, 0, 0.5], ["S", "6k", 0.3536, 0, 0.3308]], "relaxed_in": "r²SCAN", "starting_structure": "a calculated one from the Open Quantum Materials Database"}, "values": {"r²SCAN_gap_without_the_coupling_eV": 0.73, "r²SCAN_gap_with_the_coupling_eV": 0.65, "valence_top_at": "A", "conduction_bottom_at": "near k = (0.33, 0.33, 0.37)", "valence_spin_splitting_meV": 0, "valence_spin_splitting_coefficient_α_eV_Å": 0, "conduction_spin_splitting_meV": 0, "conduction_spin_splitting_coefficient_α_eV_Å": 0}, "ground_state": {"method": "r²SCAN", "program": "dft", "energy_above_hull_meV_per_atom": 0, "magnetic_order": "none"}, "notes_on_the_results": {"notes": ["Without the coupling, neither edge is a threefold level that lies clear of the other bands, so no split-off energy is given.", "The remaining notes are on the crystal's structure and ground state.", "Without spin–orbit coupling, a narrow gap in r²SCAN of a compound of Sb, Te, Hg or Tl can be too wide as well as too narrow."]}, "run_times": {"this_property": ["r²SCAN+SOC single point with band energies (11 atoms, 81 k-points, with a search for the band edges over many further k-points): 8 s on 16 vCPUs (AMD EPYC)."]}}